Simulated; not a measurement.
{"formula": "ZrPt2Au", "space_group": "I4/mmm", "property": "orbital make-up of the electronic states", "method": {"name": "r²SCAN, with Löwdin's projections of the states", "program": "our DFT code", "known_error": "In our tests on 61 crystals, our DFT code and VASP agreed within 0.05 eV on a centre and 1 point on a share nine times in ten, but another choice of orbitals often changes a share by 10 to 60% of itself, and typically moves a centre by 0.1 eV, or by 0.3 for an early metal's d and 0.7 for a metal's p."}, "notes": ["Our DFT code projects the states on free atoms' orbitals, made orthogonal by Löwdin's method, and our own script averages over energy, so counts and shares are approximate.", "A shell's centre is the mean energy of the middle 80% of its filled states, over all its element's atoms, and its marks are the means around their 10% and 90% points. Its count includes its share of the bonds, so a formally empty shell has one too.", "Energies are from the Fermi level, and states are counted down to −12 eV, or −17 for Zr 4d. A shell may have gaps between its marks, so its centre is a mean and needn't be a level. Weight in a distant band can pull a mark far out, and the centre too.", "Densities of states are of both spins, and are converged to about 5%, except beside narrow peaks and in dips. Those at the Fermi level are averaged over about 0.1 eV, so beside a steep edge they take in its tail.", "The rest of the states lies in shells that aren't named, such as most elements' outer s, or in no orbital, as between the atoms. Most metals' empty p shells aren't projected on, so their neighbours' counts and shares take in part of that weight.", "These states are calculated without spin–orbit coupling, which would split Au 5d and Pt 5d."], "values": {"filled_shells": {"Zr 4d": {"electrons_per_atom": 3.0, "centre_eV": -3.44, "lower_mark_eV": -6.6, "upper_mark_eV": -0.6}, "Pt 5d": {"electrons_per_atom": 9.0, "centre_eV": -3.51, "lower_mark_eV": -6.0, "upper_mark_eV": -1.7}, "Au 5d": {"electrons_per_atom": 9.6, "centre_eV": -5.24, "lower_mark_eV": -6.6, "upper_mark_eV": -2.5}}, "states_at_the_fermi_level_per_eV_per_atom": 0.3, "mean_states_per_eV_per_atom_in_ranges_from_the_fermi_level": {"−1.5 to 0 eV": 0.44, "−0.3 to 0 eV": 0.34, "0 to 0.3 eV": 0.28, "0 to 1.5 eV": 0.5}, "shares_at_the_fermi_level_percent": {"Zr 4d": 44, "Pt 5d": 18, "Au 5d": 6, "the rest": 31}, "states_at_the_fermi_level_per_eV_per_atom_of_its_element": {"Zr 4d": 0.52, "Pt 5d": 0.11, "Au 5d": 0.073}}, "structure": {"cell": {"a": 4.082, "c": 8.102}, "sites": [["Zr", "2a", 0, 0, 0], ["Pt", "4d", 0, 0.5, 0.25], ["Au", "2b", 0, 0, 0.5]], "relaxed_in": "r²SCAN", "starting_structure": "a calculated one from the Alexandria database"}, "ground_state": {"method": "r²SCAN", "program": "our DFT code", "energy_above_hull_meV_per_atom": 26, "magnetic_order": "none"}, "notes_on_the_results": {"notes": ["Within 1.5 eV of the Fermi level the density of states, per eV and atom and averaged over about 0.1 eV, is highest (1.37) at the lower end of that range. Within 1.5 eV of the Fermi level it is lowest (0.24) at +0.55 eV."]}, "run_times": {"this_property": ["Our DFT code, r²SCAN single point with density of states (4 atoms, 10×10×10 k-mesh, 18×18×18 k-mesh for the density of states): 26 s on 4 vCPUs (AMD EPYC)."]}}